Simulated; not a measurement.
{"formula": "HfWCr", "space_group": "Imma", "property": "magnetic moments under pressure", "method": {"name": "r²SCAN, from cells of slightly less and more volume with the shape and atoms relaxed, at 0 K", "program": "dft", "known_error": "In our tests of r²SCAN on three strongly magnetic metals, the net moment's fall with pressure was within 12% of the measured one in two of them, but three times too small in YFe₂, and in 29 crystals whose d ln m/d ln V was 1 or more, another meta-GGA found no magnetic order in half, and typically differed by a factor of two in the rest."}, "notes": ["r²SCAN can give V, Cr or Mn moments that are too large, or that the real metal lacks, and may then make it far too soft. In one test, on ten metals in which a third or more of the atoms were of those elements and had at least 1 μB, three bulk moduli were 24 to 43% below the measured ones, and the rest within 18%.", "The values leave out spin–orbit coupling.", "The remaining notes are on the crystal's structure and ground state.", "r²SCAN puts the magnetic metals Cr, Fe and Co too low in energy beside many of their compounds, so one that has been made can seem unstable, most of all where that element is among its competing phases.", "r²SCAN can give a metal moments that are too large, or that the real one lacks, and can choose the wrong order."], "structure": {"cell": {"a": 5.148, "b": 5.28, "c": 7.318}, "sites": [["Hf", "4e", 0, 0.25, 0.6237], ["W", "4a", 0, 0, 0], ["Cr", "4c", 0.25, 0.25, 0.25]], "relaxed_in": "r²SCAN", "starting_structure": "a calculated one from the Alexandria database"}, "values": {"log_moment_slope_with_log_volume": 11.8, "hydrostatic_bulk_modulus_GPa": 171}, "ground_state": {"method": "r²SCAN", "program": "dft", "energy_above_hull_meV_per_atom": 63, "magnetic_order": "antiferromagnetic"}, "notes_on_the_results": {"notes": ["With 2% less and more volume (steps of 0.02 in ln V), and the shape and atoms relaxed, in the same magnetic order, the pressure changes by +3.61 and −3.22 GPa, which is a bulk modulus of 171 GPa. Each 1% of volume changes a by 0.39%, b by 0.19% and c by 0.42%.", "The integral of the spin density's size, which is 0.47 μB per atom, changes by −24.56% when squeezed and by +22.57% when stretched, so d ln m/d ln V is 11.78."]}, "run_times": {"this_property": ["r²SCAN relaxation in a fixed cell, 7 runs (6 atoms, 10×10×10 k-mesh, spin-polarised): from 29 s (2 steps) to 39 s (3 steps) on 16 vCPUs (AMD EPYC), summing to 3.9 min."]}}